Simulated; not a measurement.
{"formula": "GaSb", "crystal": "GaSb", "space_group": "F-43m", "property": "how much a point defect lowers the lattice thermal conductivity", "of": {"defect": "In on Ga's site", "site": "4a (0, 0, 0)", "charge": 0, "unpaired_electrons": 0, "guest's_distance_from_that_site_in_r²SCAN_Å": 0.01, "masses_amu": {"In": 114.8, "Ga": 69.7}, "1e20_per_cm3_as_percent_of_the_atoms": 0.29}, "series": ["Defects on Ga's site in GaSb, at a charge of 0, as scatterers of heat", "In on Ga's site in GaSb, at each charge, as a scatterer of heat", "In on Ga's site in different crystals, at a charge of 0, as a scatterer of heat"], "method": {"programs": "VASP 6.6.1 for the forces, phono3py 4.13 for three-phonon scattering and the Boltzmann equation, FourPhonon 1.3 for four-phonon scattering, and our own scripts for the sum over the three lowest branches, isotope scattering (by Tamura's formula), relaxations, force constants and T-matrix", "steps": ["The defect's spin and starting structure were taken from a separate search of ours in VASP, among several structures. By that search's energies in r²SCAN+rVV10, set against HSE06's band edges, this is its stable charge for Fermi levels from 0 to 0.88 eV above the valence-band top, in a gap of 0.88 eV.", "It was relaxed in r²SCAN in supercells of 64 and 216 sites, and from r²SCAN's structure in HSE06 and in PBEsol in 64, each at that method's own lattice constants. Since one k-point can distort a defect in the small supercell, r²SCAN relaxed it there with 4 symmetric ones, and the force that one alone then leaves was taken out of the other two methods' relaxations. Its distances and stretching constants are given for the large supercell in r²SCAN, and for the small one in the other two.", "In each of those, force constants were calculated for the guest and its first neighbours, and for any far-moved or spin-bearing atoms and their neighbours, by moves of ±0.02 Å, with symmetry used for equivalent atoms. In r²SCAN's small supercell that was done for the nearest 17 atoms, out to about the second neighbours, and every method takes the outer ones' part from there. HSE06 and PBEsol take the change from the small supercell to the large one from r²SCAN. Further out, to about 12 Å, the change in the force constants comes from the defect's strain and the pure crystal's third-order constants.", "Each phonon's rate of scattering is the T-matrix's, which holds to all orders for one defect in an endless crystal (after Mingo and others, 2010). It's averaged over the defect's orientations, multiplied by the concentration, and added to the phonon's other rates. A rate that is given for a frequency is a weighted mean over the phonons within about 12% of it, each scaled to it as the fourth power (or within about 20% and as the square, for the pure crystal's). So near a sharp resonance it can be far from the rate at that very frequency. Mass and bonds interfere, so their separate parts don't add up to the whole. A resonance here is a frequency at which one scattering channel's phase shift rises through an odd multiple of π/2, where that channel scatters as strongly as it can. It may be sharp or very broad, and is counted only if the shift goes on by at least 0.1π before it falls back. The shifts are found with the crystal's spectrum smoothed over about 0.2% of its highest frequency, so a resonance that needs a sharper feature of that spectrum, such as a flat band's edge, isn't counted. In 200 tests on coarser grids of frequencies and wavevectors, 96% gave the same result within 3%. In the others the lowest resonance moved by up to 60%, or was found on only one grid.", "The pure crystal was relaxed in each method, at 0 K and with no thermal expansion. HSE06's was relaxed in r²SCAN with the hybrid's change in the forces and stress added, as found in a supercell of 64 atoms.", "Its harmonic force constants come from moving each atom by ±0.02 Å, in r²SCAN in a supercell of 216 atoms. HSE06's and PBEsol's are those, plus the method's own difference from r²SCAN in 64 atoms. Each supercell has one k-point, away from Γ, and a cutoff of 420 eV. The host's Ga has its d shell in the PAW core. The dipoles' long-range part has VASP's Born charges in PBEsol, and the electronic permittivity in r²SCAN from our DFT code. It's multiplied by 1.07 in HSE06 and 0.92 in PBEsol, as fitted to their distant force constants.", "Its third- and fourth-order constants were fitted to the forces in small, randomly shaken supercells, in r²SCAN and in PBEsol. HSE06 has no fit of its own. It takes r²SCAN's, with the third order multiplied by 1.07, the ratio of the two methods' cubic forces in one shaken supercell.", "The conductivity is the lattice's alone, with three-phonon, four-phonon and natural isotope scattering, and is a mean over directions unless one is named. Relaxation times were summed over a mesh of 29,791 wavevectors, except in the three lowest branches, which our own script summed over 6,000 distinct ones that crowd towards Γ. There the three- and four-phonon rates are interpolated, with the three-phonon ones near Γ calculated on meshes two and four times as fine. For longer waves than were calculated, both are taken to fall as the square of the frequency. What the full solution of the Boltzmann equation adds to the relaxation times' result was taken from a mesh of 9,261 wavevectors, and the tunnelling between branches was added."], "known_error": "This method missed our pass mark against measurements at 300 K. For 11 impurities that give few free carriers, r²SCAN's added thermal resistivity is typically off by a factor of 1.6, either way, where the mark was 1.5. The worst three are off by 2.5 to 3, and the conductivity itself typically by 22%. Of 21 pairs of their samples that differ clearly, 15 are in the right order. A twelfth impurity gave no result. The change in the force constants is cut off beyond the nearest atoms, in every method alike. Against r²SCAN's own forces for a frozen sound wave, on ten dopants, that put the bonds' part of the scattering off by about 10% in the middle of the acoustic band, and by a typical factor of 1.5 (2.7 at worst) at the lowest frequencies tested, either way. Against published calculations of 12 defects, r²SCAN's added resistivity is within 40% for nine. For three shallow dopants it's about two to four times smaller than theirs, which we haven't explained."}, "results": {"r²SCAN": {"mean_conductivity_at_300_K_W_per_m_K": {"pure": 36.0, "1e17 per cm³": 35.9, "1e18 per cm³": 35.7, "1e19 per cm³": 34.0, "1e20 per cm³": 26.3, "1e21 per cm³": 14.5}, "defects_per_cm3_that_lower_it_by": {"a tenth": 2.1e+19, "half": 4.8e+20}, "with_1e20_defects_per_cm3": {"fall_at_300_K_percent": 27, "added_thermal_resistivity_at_300_K_m_K_per_kW": 10, "conductivity_at_300_K_with_part_of_the_scattering_W_per_m_K": {"the change of mass alone": 31.4, "the change of the bonds alone": 31.6}, "other_conductivities_W_per_m_K": {"at 200 K": {"pure": 58.8, "with_defects": 38.4}, "at 400 K": {"pure": 25.2, "with_defects": 19.8}, "at 600 K": {"pure": 15.2, "with_defects": 12.9}, "with boundaries that limit free paths to 20 nm, at 300 K": {"pure": 4.6, "with_defects": 4.04}, "with boundaries that limit free paths to 100 nm, at 300 K": {"pure": 11.0, "with_defects": 8.65}, "with boundaries that limit free paths to 1000 nm, at 300 K": {"pure": 23.4, "with_defects": 17.0}}, "below_which_half_of_the_heat_is_carried_by_relaxation_times_at_300_K": {"frequency_THz": {"pure": 1.2}, "free_path_nm": {"pure": 530}}, "mean_scattering_rates_of_phonons_at_300_K_per_ns": {"0.5 THz": {"by_the_defects": 0.017, "by_their_mass_alone": 0.0084, "by_their_bonds_alone": 0.007, "in_the_pure_crystal": 1.8}, "1 THz": {"by_the_defects": 0.73, "by_their_mass_alone": 0.24, "by_their_bonds_alone": 0.2, "in_the_pure_crystal": 2.5}, "1.5 THz": {"by_the_defects": 37, "by_their_mass_alone": 5.3, "by_their_bonds_alone": 9.3, "in_the_pure_crystal": 15}, "2 THz": {"by_the_defects": 19, "by_their_mass_alone": 6.3, "by_their_bonds_alone": 11, "in_the_pure_crystal": 44}, "3 THz": {"by_the_defects": 0.68, "by_their_mass_alone": 0.83, "by_their_bonds_alone": 0.31, "in_the_pure_crystal": 50}}}, "lowest_resonance": "none up to 3.3 THz, below which over 90% of the pure crystal's heat is carried", "the_guest's_neighbours": [{"to": "4 Sb", "distance_Å": 2.79, "stretching_constant_eV_per_Å2": 5.5}], "Ga's_neighbours_in_the_pure_crystal": [{"to": "4 Sb", "distance_Å": 2.66, "stretching_constant_eV_per_Å2": 5.1}], "principal_stiffnesses_against_moving_that_atom_alone_eV_per_Å2": {"In": [8.0, 8.0, 8.0], "Ga in the pure crystal": [7.9, 7.9, 7.9]}}, "PBEsol": {"mean_conductivity_at_300_K_W_per_m_K": {"pure": 29.6, "1e17 per cm³": 29.6, "1e18 per cm³": 29.4, "1e19 per cm³": 27.8, "1e20 per cm³": 21.2, "1e21 per cm³": 12.1}, "defects_per_cm3_that_lower_it_by": {"a tenth": 1.8e+19, "half": 4.8e+20}, "with_1e20_defects_per_cm3": {"fall_at_300_K_percent": 28, "added_thermal_resistivity_at_300_K_m_K_per_kW": 13, "conductivity_at_300_K_with_part_of_the_scattering_W_per_m_K": {"the change of mass alone": 25.7, "the change of the bonds alone": 25.9}, "other_conductivities_W_per_m_K": {"at 200 K": {"pure": 49.8, "with_defects": 31.4}, "at 400 K": {"pure": 20.4, "with_defects": 15.8}, "at 600 K": {"pure": 11.8, "with_defects": 10.1}, "with boundaries that limit free paths to 20 nm, at 300 K": {"pure": 4.13, "with_defects": 3.66}, "with boundaries that limit free paths to 100 nm, at 300 K": {"pure": 9.46, "with_defects": 7.45}, "with boundaries that limit free paths to 1000 nm, at 300 K": {"pure": 19.6, "with_defects": 13.9}}, "below_which_half_of_the_heat_is_carried_by_relaxation_times_at_300_K": {"frequency_THz": {"pure": 1.2}, "free_path_nm": {"pure": 420}}, "mean_scattering_rates_of_phonons_at_300_K_per_ns": {"0.5 THz": {"by_the_defects": 0.021, "by_their_mass_alone": 0.01, "by_their_bonds_alone": 0.0084, "in_the_pure_crystal": 1.9}, "1 THz": {"by_the_defects": 1.4, "by_their_mass_alone": 0.37, "by_their_bonds_alone": 0.33, "in_the_pure_crystal": 3.7}, "1.5 THz": {"by_the_defects": 33, "by_their_mass_alone": 7.7, "by_their_bonds_alone": 16, "in_the_pure_crystal": 24}, "2 THz": {"by_the_defects": 16, "by_their_mass_alone": 4.9, "by_their_bonds_alone": 8.3, "in_the_pure_crystal": 53}, "3 THz": {"by_the_defects": 0.86, "by_their_mass_alone": 0.99, "by_their_bonds_alone": 0.3, "in_the_pure_crystal": 98}}}, "lowest_resonance": "none up to 2.6 THz, below which over 90% of the pure crystal's heat is carried", "the_guest's_neighbours": [{"to": "4 Sb", "distance_Å": 2.78, "stretching_constant_eV_per_Å2": 5.5}], "Ga's_neighbours_in_the_pure_crystal": [{"to": "4 Sb", "distance_Å": 2.65, "stretching_constant_eV_per_Å2": 5.1}], "principal_stiffnesses_against_moving_that_atom_alone_eV_per_Å2": {"In": [7.7, 7.7, 7.7], "Ga in the pure crystal": [7.7, 7.7, 7.7]}}}, "structure": {"host": {"cell_in_Å": {"r²SCAN": {"a": 6.136}, "PBEsol": {"a": 6.127}}, "sites_in_r²SCAN": [["Ga", "4a", 0.0, 0.0, 0.0], ["Sb", "4c", 0.25, 0.25, 0.25]], "starting_structure": "a calculated one from the Materials Project"}, "the_guest's_place_in_r²SCAN_as_fractions_of_the_cell": [0.999, 0.999, 0.0], "nearby_atoms_in_r²SCAN_in_Å_from_the_guest_with_x_along_a_and_y_in_the_plane_of_a_and_b": [["In", 0.0, 0.0, 0.0], ["Sb", 1.61, 1.61, 1.61], ["Sb", -1.61, -1.61, 1.61], ["Sb", -1.61, 1.61, -1.61], ["Sb", 1.61, -1.61, -1.61], ["Ga", -3.09, -3.09, 0.0], ["Ga", 0.0, -3.09, 3.09], ["Ga", -3.09, 0.0, 3.09], ["Ga", 3.1, 3.1, 0.0], ["Ga", -3.09, 0.01, -3.1], ["Ga", 0.0, 3.1, -3.1], ["Ga", 3.1, 0.01, 3.09], ["Ga", 3.1, -3.09, 0.0], ["Ga", 0.01, -3.09, -3.1], ["Ga", 3.1, 0.0, -3.1], ["Ga", -3.09, 3.1, 0.0], ["Ga", 0.01, 3.1, 3.09]]}, "notes": {"on all the methods": ["These values are for this defect alone, spread at random, with no clusters or precipitates. The higher concentrations may be far more than the crystal can dissolve.", "Spin–orbit coupling is left out.", "In r²SCAN, the added resistivity at 1e20 per cm³ changes by 1.2% without the finest mesh of wavevectors, by relaxation times, and by 0.81% if the second neighbours' own force constants come from the strain alone.", "The pure crystal's band gap closes, or nearly so, at Γ in PBEsol. The supercells' k-points avoid Γ, and have a gap.", "The pure crystal's own force constants and scattering rates were calculated once beforehand, in 258 core-hours, which the runs below leave out."]}, "run_times": ["r²SCAN relaxation in VASP, 2 runs (64 to 216 atoms): 541 to 1,513 s each on 32 vCPUs (AMD EPYC, Intel Xeon).", "r²SCAN relaxation in VASP (64 atoms): 103 s on 16 vCPUs (AMD EPYC).", "r²SCAN force constants in VASP (64 atoms): 649 s on 16 vCPUs (AMD EPYC).", "the change in the force constants, and the supercell's stability, 4 runs: 2 s each on 4 vCPUs (AMD EPYC, Intel Xeon).", "r²SCAN force constants in VASP, 2 runs (216 atoms): 1,909 to 2,217 s each on 32 vCPUs (AMD EPYC, Intel Xeon).", "the T-matrix, and the Boltzmann equation in phono3py, 3 runs: 268 to 419 s each on 16 vCPUs (AMD EPYC, Intel Xeon).", "the scattering's phase shifts, for any resonances, 3 runs: 84 to 87 s each on 16 vCPUs (AMD EPYC, Intel Xeon).", "HSE06 relaxation in VASP (64 atoms): 1,174 s on 16 vCPUs (AMD EPYC).", "HSE06 force constants in VASP (64 atoms): 1,964 s on 16 vCPUs (Intel Xeon).", "PBEsol relaxation in VASP (64 atoms): 122 s on 16 vCPUs (AMD EPYC).", "PBEsol force constants in VASP (64 atoms): 212 s on 16 vCPUs (AMD EPYC)."]}